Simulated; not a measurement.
{"material": "amorphous Ga₂Sn₂O₇ on monolayer WSe₂", "family": "amorphous insulators on monolayer channels", "design": {"channel": "WSe2", "host": "Ga", "guest": "Sn", "share": 0.5, "nitrogen": 0}, "what": "band alignment of amorphous Ga₂Sn₂O₇ and monolayer WSe₂, as the mean of 16 stacks", "method": "A stack is periodic, with one perfect trigonal prismatic sheet of 12 formula units between the two faces of a film of the insulator. The film was melted and quenched alone by the learned potential PET-MAD, with every mass set to 25 u, and four hydrogens on each face, which extra anions balance (two H₂O in an oxide). Restraints kept it within 21 Å, the anions apart, and each hydrogen on an anion near its face. That potential, with D3's dispersion, laid the sheet on the film and set the stack's height. Then r²SCAN+rVV10 relaxed its atoms for up to about eight steps at Γ, and r²SCAN at one other k-point lined up the sheet and the film's middle by the potentials at their atoms. The insulator's edges are medians over 6 cells of the glass alone, which PET-MAD quenched and r²SCAN relaxed. They are from PBE0 with 1/ε∞ of exact exchange, in one snapshot of PET-MAD's zero-point and 300 K vibrations. The sheet is cut from the 2H crystal, as r²SCAN+rVV10 relaxes that. Its edges are the free sheet's in HSE06, each moved as spin–orbit coupling moves r²SCAN's. The code is our DFT code, but for the crystal, the spin–orbit shifts and the glass's ε∞, which are VASP's. The optical permittivity is from r²SCAN in VASP.", "check_against_measurements": {"summary": "This method failed its check, against 20 barriers for holes by photoemission on MoS₂ and WS₂ of one or more layers. A change of insulator was 1.31 eV off (root mean square), where 0.5 was allowed and predicting no change gives 1.28. The values were 1.0 eV off, and the worst, one each of TiO₂ and ZnO, 2.5 eV. Three changes of channel on silica were 0.95 eV off, against 0.57. Six conduction edges by internal photoemission were from 0.4 eV too low to 1.4 eV too high. These figures are from before hydrogen was tethered to the anions in the melt. The channel's gap, which the barrier for electrons subtracts, is unchecked, as are the density, the permittivity and the bonds.", "properties": {}}, "caveats": ["The barriers rest on the dipoles of the film's faces, which the potential and the assumed amount of hydrogen set, and the standard errors leave that out. The potential feels no long-range field, and nothing keeps a film unpolarised. So a stack's barriers are for the film's middle, between faces whose own can differ by 2 eV. An insulator that is grown on a sheet may meet it quite differently, and its screening of the sheet's gap isn't included.", "A stack has a gap if r²SCAN gives it over 0.3 eV at its one k-point. The others are averaged in, and the mean is unsound if they are the majority.", "By our own rule, a cell is partly crystallised if its cations' strongest Bragg peak is over half a perfect crystal's. Glassy ones have 0.15 to 0.4 of it, and some lie between.", "The hybrid's gaps of these glasses can miss those of real films by about 2 eV either way. Silica's is 9.9 eV against a measured 8.9 (Afanas'ev and Stesmans, 2000).", "The quick quench leaves defects in some films, such as molecules of water, or silicon with under four anions."], "percent_of_stacks_with_a_gap": 56.25, "channel_gap_ev": 1.763, "values": {"electron_barrier_ev": -1.832, "hole_barrier_ev": 3.447, "insulator_gap_ev": 3.378, "density_g_cm3": 5.742, "optical_permittivity": 3.838}, "standard_errors_of_sampling": {"electron_barrier_ev": 0.092, "hole_barrier_ev": 0.095, "insulator_gap_ev": 0.091, "density_g_cm3": 0.099, "optical_permittivity": 0.051}, "standard_deviation_between_stacks_ev": 0.309, "with_the_glass_edges_from": {"r2scan": {"electron_barrier_ev": -2.375, "hole_barrier_ev": 2.379}, "hse06": {"electron_barrier_ev": -2.125, "hole_barrier_ev": 3.193}, "dielectric_dependent_pbe0_at_rest": {"electron_barrier_ev": -1.764, "hole_barrier_ev": 3.67}}, "partly_crystallised_but_counted_with_the_rest": {"stacks": "0 of 16", "cells_of_the_glass": "0 of 6"}, "estimate_for_four_sheets": {"how": "No such stack was calculated. Four free sheets' edges are placed by the potentials at their outermost sheet's atoms, in the monolayer's line-up. They are from a 6×6 k-mesh, which can widen the gap by about 0.1 eV.", "electron_barrier_ev": -1.716, "hole_barrier_ev": 3.504, "channel_gap_ev": 1.59}, "definitions": "The barrier for holes is the channel's valence edge less the insulator's, and that for electrons is the insulator's conduction edge less the channel's. By our own rule, the glass's valence edge passes over one filled level for every 20 anions, which in oxides usually puts it 0.2 to 0.7 eV under the highest, and with nitrogen can put it further. Its conduction edge passes over up to as many empty levels that are spread over fewer than ten atoms.", "run_times": ["r²SCAN and HSE06 on the channel in our DFT code, 2 runs (3 to 12 atoms): 24 to 45 s each on 16 vCPUs (AMD EPYC, Intel Xeon).", "melt, quench and vibrations of the glass with PET-MAD, 6 runs (121 atoms): 1,995 to 3,324 s each on 4 vCPUs (AMD EPYC).", "r²SCAN relaxation of the glass in our DFT code, 6 runs (121 atoms): 168 to 764 s each on 16 vCPUs (AMD EPYC, Intel Xeon).", "levels of the glass in our DFT code, once with HSE06 and twice with dielectric-dependent PBE0, 6 runs (121 atoms): 390 to 684 s each on 16 vCPUs (AMD EPYC, Intel Xeon).", "melt and quench of the film with PET-MAD, 16 runs (144 atoms): 1,866 to 4,532 s each on 4 vCPUs (AMD EPYC).", "relaxation of the sheet on the film with PET-MAD and D3, 16 runs (180 atoms): 443 to 1,261 s each on 4 vCPUs (AMD EPYC).", "r²SCAN+rVV10 relaxation of the stack in our DFT code, 16 runs (180 atoms): 93 to 167 s each on 16 vCPUs (AMD EPYC, Intel Xeon)."]}